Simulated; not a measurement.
{"formula": "Zr3CuN", "space_group": "Cmcm", "property": "relaxed structure and formation energy", "method": {"name": "r²SCAN", "program": "dft", "known_error": "On compounds other than oxides and halides in our tests, it missed measured formation enthalpies by 0.06 eV per atom and volumes by 1.6% on average. Its competing phases and elements may have used any of our builds. Put on one zero, their energies agreed within 0.13 meV per atom in nine of ten, but about one magnetic run in fifty ended in another state."}, "notes": ["A learned potential took the relaxation's first steps, and DFT finished it. No distortion of lower symmetry was looked for, except any that an order of spins or orbitals brings, so the crystal may be unstable against one.", "The hull is built from a list of measured and predicted phases of these elements, in the same method. Most of those were relaxed by a learned potential and then loosely by DFT, which in a few left the potential's cell as it was.", "In our tests the cohesive energies of 22 transition metals missed by 0.4 eV per atom on average, and a compound carries its elements' errors in proportion.", "The states at the Fermi level are averaged over about 0.1 eV.", "A label such as Zr1 counts that element's sites, in the structure's order.", "The formation energy is relative to ω-Zr (lower in r²SCAN than its usual form), fcc Cu and N₂ molecules.", "Our list of phases has no other structure of this formula, so none was compared."], "structure": {"cell": {"a": 3.331, "b": 11.221, "c": 8.864}, "sites": [["Zr", "4c", 0, 0.0581, 0.25], ["Zr", "8f", 0, 0.3714, 0.0548], ["Cu", "4c", 0, 0.751, 0.25], ["N", "4a", 0, 0, 0]], "relaxed_in": "r²SCAN", "before_relaxation": {"source": "a calculated one from the Alexandria database", "space_group": "Cmcm", "cell": {"a": 3.34, "b": 11.305, "c": 8.908}, "sites": [["Zr", "4c", 0, 0.0561, 0.25], ["Zr", "8f", 0, 0.3715, 0.0543], ["Cu", "4c", 0, 0.7496, 0.25], ["N", "4a", 0, 0, 0]]}}, "values": {"formation_energy_eV_per_atom": -0.948, "energy_above_hull_meV_per_atom": 0, "cohesive_energy_eV_per_atom": 6.1, "band_gap_eV": 0.0, "states_at_fermi_level_per_eV_per_atom": 0.66, "unenhanced_sommerfeld_coefficient_mJ_per_K2_per_mol_of_atoms": 1.56, "density_g_per_cm3": 7.04, "volume_Å3_per_atom": 16.56, "magnetic_order": "none", "dimensions_of_bonding": 3, "is_polar": false, "nearest_neighbours_Å": {"Zr–N": 2.26, "Zr–Cu": 2.73}, "neighbours": {"Zr1": "2 N at 2.31 Å (147° apart), 2 Cu at 2.73 Å and 10 Zr (4 at 3.19, 4 at 3.27 and 2 at 3.33 Å)", "Zr2": "2 N at 2.26 Å (95° apart), 3 Cu (2 at 2.76 and 1 at 3.03 Å) and 10 Zr at 3.04 to 3.46 Å", "Cu": "8 Zr (2 at 2.73, 4 at 2.76 and 2 at 3.03 Å)", "N": "6 Zr (4 at 2.26 and 2 at 2.31 Å) [NZr₆ octahedron, angles 85 to 95°]"}, "shortest_distances_of_other_pairs_Å": {"Cu–Cu": 3.33}, "lowest_mixture_of_other_formulas": [{"formula": "Zr4Cu2N", "space_group": "Fd-3m", "share_of_atoms": 0.7, "formation_energy_eV_per_atom": -0.725, "structure_is_from": "Alexandria"}, {"formula": "Zr2N", "space_group": "P4_2/mnm", "share_of_atoms": 0.3, "formation_energy_eV_per_atom": -1.38, "structure_is_from": "the Materials Project"}], "energy_above_that_mixture_meV_per_atom": -26}, "notes_on_the_results": {"notes": ["The relaxed crystal is itself among the listed phases, one from Alexandria.", "No lower state came from starting with parallel or opposed spins."]}, "run_times": {"relaxation_and_ground_state": ["The learned potential PET-MAD, first guess at the structure, which DFT may not use (10 atoms): 17 s on 4 vCPUs (AMD EPYC).", "r²SCAN single point, 9 runs: from 8 s (10 atoms, 192 k-points, light settings) to 54 s (20 atoms, 96 k-points, spin-polarised, light settings) on 4 vCPUs, summing to 3.8 min.", "r²SCAN single point, 2 runs (10 atoms): 9 s (576 k-points) and 12 s (192 k-points, spin-polarised, light settings) on 16 vCPUs (AMD EPYC).", "r²SCAN relaxation (10 atoms, 288 k-points, 5 steps): 44 s on 4 vCPUs (Intel Xeon Platinum 8223CL).", "r²SCAN single point with band energies (10 atoms, 288 k-points, bands at 238 k-points): 23 s on 4 vCPUs (Intel Xeon 6975P-C).", "Together these used 26 vCPU-minutes."]}}